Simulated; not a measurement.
{"formula": "Co3Mn5O16", "space_group": "Cm", "property": "effective masses", "method": {"name": "r²SCAN+U without spin–orbit coupling or phonons, as the bare bands' conductivity masses, averaged over each edge's carriers at 300 K", "program": "The DFT code and BoltzTraP2 26.3.1"}, "notes": ["A carrier's mass is the harmonic mean over directions.", "The distance to the next band is the least at one k-point, among the states within 0.1 eV of the edge.", "A density-of-states mass is that of one band with both spins which would hold as many carriers.", "The moments are held in their order, which a real crystal may have lost at 300 K. Another order, even of nearly the same energy, can halve or double a heavy mass.", "These masses can depend strongly on the U, and with the same U two codes differed by a quarter in one of our tests. Real carriers in such a crystal may hop as small polarons, which are left out.", "Coordinates of k are in the reciprocal axes of the conventional cell.", "The remaining notes are on the crystal's structure and ground state.", "In our tests on oxides, the gap in r²SCAN with a U missed measured ones by 0.5 eV on average, and was about as often too wide as too narrow.", "r²SCAN+U can choose the wrong magnetic order, or give one to a crystal that really has none."], "caution": "Some of these results are doubtful; see the notes after them.", "structure": {"cell": {"a": 9.689, "b": 5.611, "c": 8.643, "beta": 90.84}, "sites": [["Co", "2a", 0, 0, 0], ["Co", "4b", 0.0829, 0.2509, 0.4989], ["Mn", "2a", 0.3337, 0, 0.4943], ["Mn", "2a", 0.5001, 0, 0.224], ["Mn", "2a", 0.8333, 0, 0.7216], ["Mn", "4b", 0.2505, 0.2509, 0.9951], ["O", "2a", 0.0016, 0, 0.6021], ["O", "2a", 0.1652, 0, 0.3876], ["O", "2a", 0.1658, 0, 0.8871], ["O", "2a", 0.334, 0, 0.1081], ["O", "2a", 0.4996, 0, 0.6076], ["O", "2a", 0.6467, 0, 0.3727], ["O", "2a", 0.6858, 0, 0.8638], ["O", "2a", 0.8329, 0, 0.1076], ["O", "4b", 0.0827, 0.2486, 0.1058], ["O", "4b", 0.2488, 0.2503, 0.6059], ["O", "4b", 0.409, 0.2814, 0.8679], ["O", "4b", 0.428, 0.2224, 0.3668]], "relaxed_in": "r²SCAN+U (U = 2.3 eV on Co and 1.7 eV on Mn)", "starting_structure": "a calculated one from the Materials Project"}, "values": {"electron_mass_mₑ": 7.3, "electron_masses_by_direction_mₑ": {"along b": 4.8, "at 16° from the normal to the ab plane": 5.8, "at 16° from a": 35}, "electron_density_of_states_mass_mₑ": 4.5, "effective_density_of_conduction_states_at_300_K_per_cm3": 2.4e+20, "conduction_bottom_at": "zone-boundary point k = (0, 0, 0.5)", "distance_to_the_next_conduction_band_of_its_spin_eV": 0.28, "distance_to_the_conduction_bottom_of_the_other_spin_eV": 0.05, "hole_mass_mₑ": 6.2, "hole_masses_by_direction_mₑ": {"at 2° from a": 3.4, "along b": 6.0, "at 2° from the normal to the ab plane": 35}, "hole_density_of_states_mass_mₑ": 3.4, "effective_density_of_valence_states_at_300_K_per_cm3": 1.6e+20, "valence_top_at": "zone-boundary point k = (1, 0, 0)", "distance_to_the_next_valence_band_of_its_spin_eV": 0.16, "distance_to_the_valence_top_of_the_other_spin_eV": 0.17}, "ground_state": {"method": "r²SCAN+U", "program": "dft", "energy_above_hull_meV_per_atom": 99, "magnetic_order": "ferrimagnetic"}, "notes_on_the_results": {"notes": ["The gap of these bands, 1.33 eV, is well under HSE06's, 2.49, but HSE06 can overstate the gaps of such compounds, so either may be the nearer."], "on_the_method": {"known_error": "We have no test on magnets or on bands as narrow as its electrons' and holes', whose masses depend strongly on the functional and the U, and whose real carriers often hop as small polarons."}}, "run_times": {"this_property": ["r²SCAN+U single point with band energies, 4 runs (24 atoms, 196 k-points, spin-polarised): from 51 s (bands at 72 k-points) to 3.3 min (bands at 320 k-points) on 16 vCPUs (AMD EPYC), summing to 8.1 min.", "BoltzTraP2, band interpolation and Boltzmann transport (24 atoms, 14 bands, 332 irreducible k-points): 7 s on 4 vCPUs (Intel Xeon).", "Together these used 2.2 vCPU-hours."]}}